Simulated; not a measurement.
{"formula": "NaZrS2", "space_group": "R-3m", "property": "plasma frequency and Fermi velocity", "method": {"name": "r²SCAN", "program": "The DFT code and BoltzTraP2 26.3.1", "known_error": "In our tests on 28 metals, its plasma frequencies missed the measured ones by 13% in the median and were mostly too high, most of all in the magnets Fe and FeSn, at 1.7 and 2.6 times the measured."}, "notes": ["BoltzTraP2 interpolated the bands from 728 irreducible k-points. The sums over the Fermi surface are at 300 K, without spin–orbit coupling. The plasma frequency is Drude's, unscreened. All electrons are taken to have one mean free path λ, which isn't calculated. Correlations that make electrons heavier are left out."], "caution": "The crystal's structure or ground state is in some doubt; see the notes after the results.", "structure": {"cell": {"a": 3.676, "c": 20.308}, "sites": [["Na", "3a", 0, 0, 0], ["Zr", "3b", 0, 0, 0.5], ["S", "6c", 0, 0, 0.2421]], "relaxed_in": "r²SCAN", "starting_structure": "a calculated one from the Materials Cloud three-dimensional crystals database, as copied in the data set Massive Atomic Diversity"}, "values": {"plasma_frequency_eV": 3.94, "rms_fermi_velocity_1e5_m_per_s": 5.56, "resistivity_times_mean_free_path_1e-16_ohm_m2": 18.1, "lowest_plasma_frequency_eV": 1.3, "highest_plasma_frequency_eV": 4.74, "resistivity_times_mean_free_path_along_best_axis_1e-16_ohm_m2": 12.5, "resistivity_times_mean_free_path_along_worst_axis_1e-16_ohm_m2": 159}, "ground_state": {"method": "r²SCAN", "program": "dft", "energy_above_hull_meV_per_atom": 9, "magnetic_order": "none"}, "notes_on_the_results": {"notes": ["The plasma frequency is 4.74 eV in the ab plane and 1.30 along c, with a root mean square of 3.94. On their own k-mesh, these sums have 0.38 states per eV and atom at the Fermi level.", "The resistivity times λ is 12.5 × 10⁻¹⁶ Ω m² in the ab plane and 159 along c, with a harmonic mean of 18.1.", "The remaining notes are on the crystal's structure and ground state.", "Learned potentials relaxed some other structures of this formula and put them higher, and DFT didn't calculate them, so one may still be lower."]}, "run_times": {"this_property": ["r²SCAN single point with band energies, 4 runs (4 atoms, 578 k-points): from 5 s (bands at 132 k-points) to 14 s (bands at 320 k-points) on 4 vCPUs (Intel Xeon), summing to 40 s.", "r²SCAN single point with band energies (4 atoms, 578 k-points, bands at 728 k-points): 13 s on 16 vCPUs (Intel Xeon).", "BoltzTraP2, band interpolation and Boltzmann transport, 3 runs (4 atoms, 3 bands): from 5 s (132 irreducible k-points) to 7 s (728 irreducible k-points) on 4 vCPUs (Intel Xeon), summing to 18 s.", "Together these used 7.3 vCPU-minutes."]}}